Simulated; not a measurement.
{"formula": "Co2HfGe", "space_group": "Cmcm", "property": "Bader charges", "method": {"name": "r²SCAN, with Bader's analysis of the density", "program": "our DFT code", "known_error": "In our tests on over 100 crystals, our DFT code's and VASP's mean charges of an element differed by 0.01 e in the median, and by about 0.3 e at most, in perchlorates, where our DFT code's match a calculation with all the electrons."}, "notes": ["A Bader charge is not an oxidation state: in a salt it's usually smaller, and in an alloy it also counts how the atoms share the space.", "Our own script averages the atoms' charges, and gives any maximum of the density on a bond between two like atoms of a non-metal or metalloid to those atoms.", "The values leave out spin–orbit coupling.", "The remaining notes are on the crystal's structure and ground state.", "r²SCAN puts the magnetic metals Cr, Fe and Co too low in energy beside many of their compounds, so one that has been made can seem unstable, most of all where that element is among its competing phases.", "r²SCAN can choose the wrong magnetic order, or give one to a crystal that really has none."], "caution": "The crystal's structure or ground state is in some doubt; see the notes after the results.", "values": {"mean_charges_e": {"Co": -0.53, "Hf": 1.59, "Ge": -0.54}, "mean_basin_volumes_Å3": {"Co": 14.0, "Hf": 13.2, "Ge": 15.6}}, "structure": {"cell": {"a": 3.213, "b": 10.235, "c": 6.902}, "sites": [["Co", "8f", 0, 0.1339, 0.0469], ["Hf", "4c", 0, 0.4679, 0.25], ["Ge", "4c", 0, 0.7415, 0.25]], "relaxed_in": "r²SCAN", "starting_structure": "a calculated one from the Alexandria database"}, "ground_state": {"method": "r²SCAN", "program": "our DFT code", "energy_above_hull_meV_per_atom": 49, "magnetic_order": "antiferromagnetic"}, "notes_on_the_results": {"notes": ["The remaining notes are on the crystal's structure and ground state.", "Another structure of this formula, one built by analogy with a form of Co₂TiGe, in space group Fm-3m, lies 9 meV per atom below the crystal.", "Calculated moments can open a gap as narrow as this crystal's in one that is really a metal, as r²SCAN's do in TaSe₂, though a real gap may also be wider."]}, "run_times": {"this_property": ["Our DFT code, r²SCAN single point with Bader charges (8 atoms, 400 k-points, spin-polarised): 2.9 min on 4 vCPUs (Intel Xeon)."]}}